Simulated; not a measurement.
{"formula": "MgGeSb2", "space_group": "I-42d", "property": "point defect", "of": {"defect": "interstitial H"}, "method": {"name": "DD-RSH-CAM supercell at one k-point, with the atoms held where r²SCAN+rVV10 left them after a search in PBEsol, and corrected for its size", "program": "VASP 6.6.1, with our DFT code for the band gap and the permittivities, and pydefect 0.10.1 for the correction", "known_error": "Hydrogen's levels were 0.13 eV from measured ones on average in eight semiconductors."}, "notes": ["Charges from +1 to −1 were calculated, in a supercell of 48 atoms whose images lie 11.8 Å apart. There, at one mean-value k-point, away from Γ, VASP relaxed ten defect structures with PBEsol, and then, with r²SCAN+rVV10, the best at each charge that the defect held. A relaxation stops, often at its first step in the second functional, once it is predicted to gain under 4 meV more in the first or 8 meV in the second, and that gain is counted. One that runs out of steps may have up to 50 meV left. The size correction (after Kumagai and Oba) uses a static permittivity of 14.1 to 14.9 by axis.", "Only its likeliest places were calculated, so a lower one may have been missed. Only the nearest neighbours are listed, so longer bonds may be left out.", "The remaining notes are on the crystal's structure and ground state.", "Without spin–orbit coupling, a narrow gap in r²SCAN+rVV10 of a compound of Sb, Te, Hg or Tl can be too wide as well as too narrow.", "With spin–orbit coupling a gap in r²SCAN+rVV10 is usually too narrow, so it needn't be nearer the real one than the gap without."], "caution": "Some of these results are doubtful; see the notes after them.", "structure": {"cell": {"a": 6.41, "c": 12.089}, "sites": [["Mg", "4a", 0, 0, 0], ["Ge", "4b", 0, 0, 0.5], ["Sb", "8d", 0.2717, 0.25, 0.125]], "relaxed_in": "r²SCAN+rVV10", "starting_structure": "a calculated one from the Alexandria database"}, "values": {"host_band_gap_eV": 1.07}, "ground_state": {"method": "r²SCAN+rVV10", "program": "our DFT code", "energy_above_hull_meV_per_atom": 94, "magnetic_order": "none"}, "notes_on_the_results": {"notes": ["VASP then ran DD-RSH-CAM on three of the defect's structures and on the perfect cell, with the atoms held. Those are the states that were stable in r²SCAN or might become so, and the hybrid hasn't tested any other charge. The valence-band top is the perfect cell's highest level, moved by r²SCAN's step from its k-point to the true top, and the gap of 1.1 eV is DD-RSH-CAM's by our DFT code. These values leave out spin–orbit coupling, which narrows the ground state's gap by 0.16 eV. DD-RSH-CAM's share of exact exchange falls from 100% at short range to 8% at long range, which is the inverse of the crystal's electronic permittivity, and is half way between at 0.4 Å.", "As the Fermi level rises through the gap, the defect's charge seems to go from +1 to −1. (+1/−1) isn't settled: at a charge of 0, the search for a trapped electron found only one that has at most a quarter of its orbital on any one atom, and whose depth this method can't give. Whatever that state's energy, the charges +1 and −1 cross 0.77 eV above the valence-band top and 0.29 eV below the conduction-band bottom, so the donor level is at least that deep. The charge of −1 may not be stable at all, since the state at a charge of 0 may lie lower.", "Counting from the valence-band top, the study from r²SCAN+rVV10's energies, in HSE06's gap of 1.0 eV, has (+1/−1) at 0.51 eV. That puts (+1/−1) 0.49 eV below HSE06's conduction-band bottom.", "At a charge of +1, it has 1 Sb at 1.77 Å and 1 Mg at 1.99 Å. At a charge of −1, it has 1 Ge at 1.59 Å, and one Ge atom has moved 1.1 Å towards it.", "These further numbers aren't settled. By DD-RSH-CAM's own states, at +1, 0 and −1, (+1/0) lies 0.05 eV inside the conduction band."]}, "run_times": {"this_property": ["Our DFT code, r²SCAN DFPT permittivity and Born charges with their ground state (8 atoms, 147 k-points, further k-points of its own for the field's response): 42 s on 16 vCPUs (AMD EPYC).", "Our DFT code, RPA@r²SCAN dielectric matrix at one q-point with its ground state (8 atoms, 4 k-points, 1,036 empty bands, 150 eV screening cutoff): 31 s on 16 vCPUs (AMD EPYC).", "Our DFT code, DD-RSH-CAM single point (8 atoms, 75 k-points): 46 s on 16 vCPUs (AMD EPYC).", "Our DFT code, DD-RSH-CAM's screened stand-in single point with band energies (8 atoms, 75 k-points, bands at 3 k-points): 98 s on 16 vCPUs (AMD EPYC).", "Our DFT code, r²SCAN single point, 2 runs (8 atoms): 8 s (36 k-points) and 11 s (147 k-points) on 4 vCPUs (AMD EPYC).", "Our DFT code, r²SCAN single point with band energies, 2 runs (8 atoms, 5×5×5 k-mesh): 9 s (bands at 7 k-points) and 21 s (bands at 61 k-points) on 4 vCPUs (AMD EPYC).", "Our DFT code, HSE06 single point with band energies (8 atoms, 75 k-points, bands at 3 k-points): 64 s on 16 vCPUs (AMD EPYC).", "Our DFT code, r²SCAN single point with band energies (8 atoms, 75 k-points, bands at 4 k-points): 7 s on 4 vCPUs (AMD EPYC).", "Our DFT code, r²SCAN DFPT Γ-point phonons, permittivity and Born charges with their ground state (8 atoms, 147 k-points, further k-points of its own for the field's response): 59 s on 16 vCPUs (AMD EPYC).", "pydefect, finite-size charge corrections, 16 runs: 2 to 3 s each on 4 vCPUs (AMD EPYC), summing to 43 s.", "Its runs, timed or not, include those on the perfect crystal, and the semilocal search for the defect's structures."]}}